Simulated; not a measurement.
{"film": "amorphous ZrSiO₄", "guest": "Ga", "method": "Plane-wave PAW DFT in our DFT code, at Γ, in fixed periodic cells with one added atom of the guest. Many starts were proposed by a learned potential, and r²SCAN found every structure here, with a cutoff of 330 eV, coarse grids and a held total spin. Energies are single points at those structures, with a free spin and the program's search for lower electronic states, in r²SCAN, r²SCAN+rVV10 and PBEsol at 570 eV, and in HSE06 and DD-PBE0 at 510 eV. (The cutoffs are smooth, and the program's warnings quote their upper ends, 10% higher.) Another method may prefer another site, spin or path than r²SCAN's. DD-PBE0 is PBE0 with 1/ε∞ of exact exchange, here 0.3. A full shell with a wide gap was tested for a magnetic state only in r²SCAN. There is no spin–orbit coupling, and no thermal or zero-point term. A cell's highest filled and lowest empty Kohn–Sham levels are given where they lie at the guest, shifted for its images, which can put them outside the gap.", "cells": "The film is modelled by 6 periodic cells, with no surface, which were chosen from 8 for a low energy, a wide gap and few dangling bonds. First the learned potential PET-MAD-S 1.6 quenched them from the melt at a median rate of about 70 K/ps, with springs to keep hot anions from pairing. r²SCAN, in an earlier build of our DFT code, then aged each by keeping whichever of over 100 local disturbances lowered it, and r²SCAN+rVV10 relaxed it to zero stress. This record uses 2 of them.", "check_against_measurements": "We found no measured energy of solution or charge level to check these against. Ten ions' bonds in silica, two silicate glasses and As₂Se₃ were a mean of 3.7% from those in X-ray absorption, and mostly too long, which missed our mark of 3%. The measured ions have compensating charges nearby, which these lack, and six are in a glass of another composition.", "known_errors": "Cells scatter by a median 0.14 eV, and in 10 trials another seed's first search moved the stablest energy by a mean of 0.15 eV (each about 6% of a typical one), and at worst by 0.65 eV. In cells four times as large, 9 energies at charge +1 moved by a mean of 0.02 eV (about 1%), 16 at +2 by 0.10 eV (2%), and 10 at higher charges by 0.25 eV (5%), and at worst by 0.53 eV. About a tenth of charged sites have a potential that is centred away from the guest, and can be further off. VASP's r²SCAN, at the same structures, differed from 21 energies of solution by a mean of 0.04 eV (1.5%). A search twice as hard found a site over 0.1 eV lower for 16 of 81 charges, and ended that much higher for 3. Real films have rarer and deeper sites, and other defects, than a few small cells do, and their density may differ.", "film_alone": {"atoms_in_a_cell": {"O": 72, "Si": 18, "Zr": 18}, "density_g_per_cm3": 3.84, "r²SCAN_permittivity_at_Γ_as_a_median_of_three_cells": {"static": 10.43, "optical": 3.29}, "gap_at_Γ_eV": {"r²SCAN": 4.34, "r²SCAN+rVV10": 4.32, "PBEsol": 3.81, "HSE06": 5.51, "DD-PBE0": 6.78}}, "definitions": "An energy of solution is that of moving one atom from its own crystal (orthorhombic (α) Ga, relaxed in each semilocal method on a dense mesh), or from the vacuum, to the lowest site found in a cell. Any electrons go to or from the middle of that method's gap. A real contact sets another Fermi level, and each eV higher adds the charge × 1 eV, so a negative energy needn't mean that the metal dissolves. A charge is the whole cell's, and needn't be the guest's oxidation state. Its images are corrected by Kumagai and Oba's scheme. Charges from 0 to +3 were tried. A learned potential relaxed over 100 starts in a cell, in its voids and its bonds, and at each charge r²SCAN relaxed the lowest few and some others. In cell 1 r²SCAN also started from low sites found there for Ta, Fe and W. In cell 2 r²SCAN also started from low sites found there for Sc, Cu and Au. The guest replaces no atom, so a slow reaction with the film could end lower. A charge has values only if r²SCAN leaves no loose electron, hole or spin in the film in at least half of the cells, though the film's own bonds may take up or give a pair of electrons. A level under 0 or over the gap lies in a band. Two of the film's atoms count as bonded up to 0.33 Å over their covalent radii's sum, unless both are Si, Ge, B or P and they share two or more N, O or C neighbours. A bond is listed as broken or made only if their distance also changes by over 0.5 Å, and a metal's contacts with metals, Si or Ge aren't listed.", "stablest_charge_at_mid-gap": {"r²SCAN": "+3", "r²SCAN+rVV10": "+3", "PBEsol": "+3", "HSE06": "+3", "DD-PBE0": "+3"}, "its_mean_energy_of_solution_eV": {"from_its_crystal": {"r²SCAN+rVV10": -1.17, "PBEsol": -0.78}, "from_the_free_atom": {"r²SCAN": -3.88, "r²SCAN+rVV10": -4.2, "PBEsol": -3.84, "HSE06": -4.22, "DD-PBE0": -4.46}}, "references'_moments_μB": {"the_free_atom": 1.0}, "mean_charge_levels_over_the_valence_edge_eV": {"r²SCAN": {"+3/+1": 2.59}, "r²SCAN+rVV10": {"+3/+1": 2.57}, "PBEsol": {"+3/+1": 2.21}, "HSE06": {"+3/+1": 3.38}, "DD-PBE0": {"+3/+1": 4.1}}, "methods_agree_on": {"the_stablest_charge": true, "the_sign_from_its_crystal": true, "the_sign_from_the_free_atom": true}, "by_charge": {"+1": {"mean_from_its_crystal_eV": {"r²SCAN+rVV10": -0.35, "PBEsol": -0.17}, "mean_from_the_free_atom_eV": {"r²SCAN": -3.04, "r²SCAN+rVV10": -3.38, "PBEsol": -3.23, "HSE06": -2.97, "DD-PBE0": -3.03}, "r²SCAN_lowest_sites": {"cell 1": {"from_its_crystal_eV": 0.05, "charge_correction_in_that_eV": 0.17, "film's_bonds_changed": {"made": {"Zr–O": 1}}, "neighbours_Å": "O 2.22", "guest's_Bader_charge_e": 0.84, "cell's_moment_μB": 0, "highest_filled_level": {"over_the_film's_valence_edge_eV": 0.4, "share_on_the_guest": 0.43}, "atoms_within_3.6_Å_of_the_guest_xyz": "O -1.40 1.48 0.87; O 1.12 -1.82 -1.64; O -2.51 0.18 -1.17; O 1.99 0.97 -1.96; O 0.30 1.21 2.83; O 2.28 -0.40 2.09; O -1.78 -2.60 0.62; Si -1.10 1.85 2.41; O 0.00 -1.41 3.00; Si 1.07 -0.21 3.15; O 0.76 -3.43 0.29"}, "cell 2": {"from_its_crystal_eV": -0.45, "charge_correction_in_that_eV": 0.16, "film's_bonds_changed": "none", "neighbours_Å": "O 2.09", "guest's_Bader_charge_e": 0.81, "cell's_moment_μB": 0, "highest_filled_level": {"over_the_film's_valence_edge_eV": 0.57, "share_on_the_guest": 0.56}, "atoms_within_3.6_Å_of_the_guest_xyz": "O -0.15 1.87 0.93; O -2.03 -0.05 1.46; O -0.93 0.23 -2.44; O 1.51 1.31 -2.36; O 2.71 1.76 0.42; O 0.22 0.67 3.21; Zr -1.74 1.80 2.27; Si 0.16 1.19 -3.17; Zr 1.37 2.28 2.21"}}}, "+2": {"mean_from_its_crystal_eV": {"r²SCAN": -0.4, "r²SCAN+rVV10": -0.56, "PBEsol": -0.21}, "mean_from_the_free_atom_eV": {"r²SCAN": -3.23, "r²SCAN+rVV10": -3.59, "PBEsol": -3.27, "HSE06": -3.33, "DD-PBE0": -3.54}, "r²SCAN_lowest_sites": {"cell 1": {"from_its_crystal_eV": -0.84, "charge_correction_in_that_eV": 0.31, "film's_bonds_changed": {"broken": {"Zr–O": 10}, "made": {"Zr–O": 9, "Si–O": 1}}, "neighbours_Å": "O 1.78, O 1.82, O 1.88, O 1.97, O 2.18", "guest's_Bader_charge_e": 2.05, "cell's_moment_μB": 1.0, "atoms_within_3.6_Å_of_the_guest_xyz": "O -0.99 -0.36 1.44; O 0.19 -1.49 -1.03; O 1.72 -0.30 0.69; O 0.32 1.74 -0.86; O -1.82 0.58 -1.05; Si -0.82 1.46 -2.06; Si -0.86 -2.65 -1.25; Si 2.14 -1.58 1.66; O -0.17 0.47 -3.15; Si -1.46 0.01 2.89; O -1.98 -2.75 -0.11"}, "cell 2": {"from_its_crystal_eV": 0.05, "charge_correction_in_that_eV": 0.59, "film's_bonds_changed": "none", "neighbours_Å": "O 1.83, O 1.91, O 2.10", "guest's_Bader_charge_e": 1.4, "cell's_moment_μB": 1.0, "guest's_Hirshfeld_moment_μB": 0.56, "highest_filled_level": {"over_the_film's_valence_edge_eV": 1.0, "share_on_the_guest": 0.51}, "lowest_empty_level": {"over_the_film's_valence_edge_eV": 2.69, "share_on_the_guest": 0.5}, "atoms_within_3.6_Å_of_the_guest_xyz": "O 0.08 -0.29 1.81; O 1.34 1.36 -0.02; O 1.44 -0.81 -1.29; Si 0.31 -1.14 -2.40; O -0.78 -2.11 -1.69; Si 1.36 2.58 1.02; O -0.36 0.15 -3.08; O -1.80 2.51 -0.41; O -2.27 1.12 1.84; Si -1.69 2.48 1.17; O 2.94 -0.51 1.28; Zr 3.17 0.29 -0.69; O -0.15 2.88 1.55; Zr 1.60 -0.04 3.16; O 0.59 2.51 -2.44; Zr -1.55 -0.50 3.20"}}}, "+3": {"mean_from_its_crystal_eV": {"r²SCAN+rVV10": -1.17, "PBEsol": -0.78}, "mean_from_the_free_atom_eV": {"r²SCAN": -3.88, "r²SCAN+rVV10": -4.2, "PBEsol": -3.84, "HSE06": -4.22, "DD-PBE0": -4.46}, "r²SCAN_lowest_sites": {"cell 1": {"from_its_crystal_eV": -1.89, "charge_correction_in_that_eV": 0.78, "film's_bonds_changed": {"broken": {"Zr–O": 10}, "made": {"Zr–O": 9, "Si–O": 1}}, "neighbours_Å": "O 1.78, O 1.83, O 1.89, O 1.99, O 2.17", "guest's_Bader_charge_e": 2.05, "cell's_moment_μB": 0, "atoms_within_3.6_Å_of_the_guest_xyz": "O -0.99 -0.37 1.44; O 0.19 -1.50 -1.02; O 1.73 -0.29 0.69; O 0.33 1.78 -0.84; O -1.81 0.59 -1.05; Si -0.81 1.48 -2.05; Si -0.88 -2.64 -1.26; Si 2.15 -1.61 1.62; O -0.14 0.49 -3.13; Si -1.45 0.00 2.88; O -2.00 -2.75 -0.13"}, "cell 2": {"charge_correction_in_that_eV": 1.22, "film's_bonds_changed": {"broken": {"Zr–O": 5}, "made": {"Zr–O": 2}}, "neighbours_Å": "O 1.78, O 1.83, O 1.93, O 1.94", "guest's_Bader_charge_e": 2.03, "cell's_moment_μB": 0, "atoms_within_3.6_Å_of_the_guest_xyz": "O 1.34 -1.11 0.41; O 0.31 1.60 0.84; O -0.30 0.14 -1.90; O -1.46 -0.24 1.25; Si 0.66 1.21 -2.79; Zr -1.18 1.71 2.36; O 1.88 1.71 -1.95; Si 1.88 -2.35 1.27; O 0.77 0.49 3.15; Si -2.06 -1.53 2.10; Zr 2.00 1.93 2.04"}}}}, "charges_with_no_value": {"0": "In r²SCAN an electron lies in the film, away from the guest, in most or all of the cells."}, "doubts": ["Some of these results are doubtful; see the notes after them."], "notes_on_the_results": {"doubts": ["At charge +2 in cell 1, in r²SCAN, r²SCAN+rVV10, PBEsol, HSE06 and DD-PBE0, an electron lies in the film, away from the guest."]}, "run_times": ["the guest's starting places, by geometry alone, 2 runs: 7 s each on 4 vCPUs (AMD EPYC 9755).", "relaxations with a learned potential, and not DFT, 16 runs (109 atoms): 7 to 24 s each on one shared H100.", "relaxations at each charge, in r²SCAN at the searches' cutoff, in our DFT code, 2 runs (109 atoms): 80 to 90 s each on one H100.", "relaxations at each charge, in r²SCAN at the searches' cutoff, in our DFT code, 8 runs (109 atoms): 165 to 851 s each on 4 vCPUs (AMD EPYC 9755).", "relaxations of the film with the guest taken out, in r²SCAN at the searches' cutoff, in our DFT code, 4 runs (108 atoms): 195 to 349 s each on 4 vCPUs (AMD EPYC 9755).", "single points in r²SCAN, with the search for lower states, in our DFT code, 4 runs (108 atoms): 78 to 198 s each on 8 vCPUs (AMD EPYC 9755).", "single points in r²SCAN, then r²SCAN+rVV10, then PBEsol, with the search for lower states, in our DFT code, 8 runs (108 to 109 atoms): 109 to 298 s each on 8 vCPUs (AMD EPYC, AMD EPYC 9755).", "single points in HSE06, then DD-PBE0, with the search for lower states, in our DFT code, 2 runs (108 atoms): 16 to 18 s each on one H200.", "single points in HSE06, then DD-PBE0, with the search for lower states, in our DFT code, 6 runs (109 atoms): 16 to 55 s each on one H100.", "the free atom in r²SCAN, in our DFT code (1 atoms): 166 s on 8 vCPUs (AMD EPYC).", "the free atom in r²SCAN+rVV10, in our DFT code (1 atoms): 173 s on 8 vCPUs (AMD EPYC).", "the free atom in PBEsol, in our DFT code (1 atoms): 154 s on 8 vCPUs (AMD EPYC).", "the free atom in HSE06, in our DFT code (1 atoms): 164 s on 8 vCPUs (AMD EPYC).", "the free atom in DD-PBE0, in our DFT code (1 atoms): 228 s on 8 vCPUs (AMD EPYC).", "the guest's own crystal, relaxed in r²SCAN, in our DFT code (4 atoms): 36 s on 8 vCPUs (AMD EPYC).", "the guest's own crystal, relaxed in r²SCAN+rVV10, in our DFT code (4 atoms): 31 s on 8 vCPUs (AMD EPYC).", "the guest's own crystal, relaxed in PBEsol, in our DFT code (4 atoms): 22 s on 8 vCPUs (AMD EPYC)."]}